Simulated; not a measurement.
{"formula": "CaNi2P2", "space_group": "I4/mmm", "property": "electric field gradients and quadrupole couplings", "method": {"name": "r²SCAN", "program": "our DFT code", "known_error": "In our tests on 74 crystals, 83 quadrupole couplings of various elements lay typically 10% from the measured ones, and within 25% four times in five, though small ones can be far off."}, "notes": ["The gradients are for atoms at rest. Vzz is the tensor's principal value of largest size. A coupling is the size of eQVzz/h, for the isotope's tabulated quadrupole moment Q (Stone, IAEA, INDC(NDS)-0833, 2021).", "The gradient at Ni is less sure than the known error says. In our repeats of gradients over 0.3 × 10²¹ V/m² that passed our other checks, our DFT code's and VASP's sizes differed by over a quarter at 17 of 48 sites of Ni and 12 of 44 of Ir, against 4% of all others."], "caution": "Some of these results are doubtful; see the notes after them.", "structure": {"cell": {"a": 3.891, "c": 9.311}, "sites": [["Ca", "2a", 0, 0, 0], ["Ni", "4d", 0, 0.5, 0.25], ["P", "4e", 0, 0, 0.3751]], "relaxed_in": "r²SCAN", "starting_structure": "a calculated one from the Materials Project"}, "values": {"sites": {"Ca": {"Vzz_1e21_V_per_m2": -0.59, "asymmetry": 0.0, "Vzz_axis": "along c", "isotope": "43Ca", "quadrupole_coupling_size_MHz": 0.584, "highest_NQR_line_MHz": 0.125}, "Ni": {"Vzz_1e21_V_per_m2": 1.36, "asymmetry": 0.0, "isotope": "61Ni", "quadrupole_coupling_size_MHz": 5.31, "highest_NQR_line_MHz": 2.65}, "P": {"Vzz_1e21_V_per_m2": 6.05, "asymmetry": 0.0}}}, "ground_state": {"method": "r²SCAN", "program": "our DFT code", "energy_above_hull_meV_per_atom": 0, "magnetic_order": "none"}, "notes_on_the_results": {"notes": ["At Ni and P, a coarser mesh of k-points may change the gradient by up to a quarter, or by 0.04 × 10²¹ V/m² where it is small."]}, "run_times": {"this_property": ["Our DFT code, r²SCAN single point with electric field gradients, 2 runs (5 atoms): 12 s (5,400 k-points) and 18 s (3,087 k-points) on 4 vCPUs."]}}